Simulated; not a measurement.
{"formula": "CsU(AsO4)2", "space_group": "P-3m1", "property": "band gap", "method": {"name": "HSE06, without phonons or spin–orbit coupling", "program": "dft", "known_error": "We have no test on such magnets, and in our tests on four magnetic dioxides of actinides HSE06 missed the measured gap by 0.3 eV on average."}, "notes": ["Whether the gap is direct is judged in the zone of the magnetic cell, which is twice as large as the crystal's primitive cell and folds its bands.", "Spin–orbit coupling, which is left out, splits a partly filled f shell, and may change this gap markedly.", "The remaining notes are on the crystal's structure and ground state.", "The ground state's moments on uranium are the spins alone, without the orbital moments that spin–orbit coupling brings. The real moments on uranium, and their order, may be quite different, or they may vanish.", "r²SCAN+U can choose the wrong magnetic order, or give one to a crystal that really has none."], "caution": "The crystal's structure or ground state is in some doubt; see the notes after the results.", "structure": {"cell": {"a": 5.682, "c": 8.784}, "sites": [["Cs", "1a", 0, 0, 0], ["U", "1b", 0, 0, 0.5], ["As", "2d", "1/3", "2/3", 0.2779], ["O", "2d", "1/3", "2/3", 0.0928], ["O", "6i", 0.1742, 0.8258, 0.3555]], "relaxed_in": "r²SCAN+U (U = 1 eV on uranium)", "starting_structure": "a calculated one from the Alexandria database"}, "values": {"band_gap_eV": 3.93, "gap_type": "direct", "least_direct_gap_eV": 3.93, "band_gap_with_spin_orbit_eV": null, "sizes_of_the_largest_moments_within_atomic_spheres_μB": {"U": 0.88}}, "ground_state": {"method": "r²SCAN+U", "program": "dft", "energy_above_hull_meV_per_atom": 20, "band_gap_eV": 2.47, "band_gap_with_spin_orbit_eV": 2.21, "magnetic_order": "antiferromagnetic", "kind_of_order_is_decided_in_this_method": false}, "notes_on_the_results": {"notes": ["HSE06 with spin–orbit coupling isn't set up here for magnets. The change that the coupling makes in r²SCAN+U would leave a gap of 3.67 eV, but what it does to this partly filled shell there needn't hold in HSE06.", "The remaining notes are on the crystal's structure and ground state.", "The magnetic order is undecided, since the lowest states are too close to rank with confidence.", "The gap depends on the order: in r²SCAN+U and on the same k-points, another state, with a net moment of 1.0 μB per formula unit, has a gap that is 0.09 eV narrower."]}, "run_times": {"this_property": ["HSE06 single point with band energies, 2 runs (24 atoms, 16 k-points, bands at 3 k-points, spin-polarised): 4.4 to 4.9 min each on 16 vCPUs (Intel Xeon).", "PBEsol+U single point, 2 runs (24 atoms, 9 k-points, spin-polarised): 14 to 23 s each on 4 vCPUs (Intel Xeon).", "PBEsol+U search for the lowest filling of the orbitals (24 atoms, 9 k-points, spin-polarised, light settings): 69 s on 4 vCPUs (Intel Xeon).", "Together these used 2.6 vCPU-hours."]}}